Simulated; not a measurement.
{"material": "amorphous Ti₀.₇La₀.₃O₁.₅₉N₀.₁₈ on Si", "family": "amorphous insulators on silicon, germanium and other cubic channels", "design": {"channel": "Si", "host": "Ti", "guest": "La", "share": 0.3, "nitrogen": 0.1}, "what": "one periodic stack of amorphous Ti₀.₇La₀.₃O₁.₅₉N₀.₁₈ and Si(001), with two interfaces", "formula": "La12Ti28N8O78Si88", "method": "A stack is periodic, with two abrupt interfaces on Si(001), and has no native oxide, interlayer, hydrogen or fixed charge. The insulator has just enough extra anions to take the electrons of the faces' cut bonds. The insulator was melted and quenched between the faces by the learned potential PET-MAD, with every mass set to 25 u, under restraints that keep the channel whole, its back bonds free of anions, the anions apart and the film unpolarised. Then r²SCAN relaxed it for up to about eight steps at one k-point, with the channel's inner planes held, and lined up the two sides by the potentials at their atoms. The insulator's edges are medians over 6 cells of the glass alone, which PET-MAD quenched and r²SCAN relaxed. They are from PBE0 with 1/ε∞ of exact exchange, in one snapshot of PET-MAD's zero-point and 300 K vibrations. The channel's edges are HSE06's at r²SCAN's lattice, with the valence edge raised as spin–orbit coupling raises r²SCAN's. The code is our DFT code, but for the channel's lattice and spin–orbit shift and the glass's ε∞, which are VASP's.", "check_against_measurements": {"summary": "This method failed its check, against internal photoemission from one group on 12 channels and photoemission from seven groups on silicon. Between channels, a change in the insulator's conduction edge over the channel's valence edge was 0.68 eV off (root mean square), where 0.5 was allowed and predicting no change gives 0.70. A change of insulator was 0.69 eV off for electrons, against 0.64, and 0.87 for holes, against 0.92. Without silica, both were about twice as far off as predicting no change. Against internal photoemission, the conduction edges of insulators other than silica lay 0.5 eV too low on silicon, on average, and 0.5 eV too high on germanium. Barriers for holes were 0.7 eV too high on average, and Al₂O₃'s and HfO₂'s on silicon 0.9 to 2.3 eV too high. Nine of the alloy channels weren't compared, SiGe among them. The channel's gap, which the barrier for electrons subtracts, is unchecked, as are the density, the permittivity and the bonds.", "properties": {}}, "caveats": ["The potential feels no long-range field, and it sets where the ions near the interface end up, and so the interface's dipole. Melting eight pairs again in r²SCAN moved their mean barriers by up to 0.7 eV, and the standard errors leave that out.", "A stack has a gap if r²SCAN gives it over 0.3 eV at its one k-point. The others are averaged in, and the mean is unsound if they are the majority.", "By our own rule, a cell is partly crystallised if its cations' strongest Bragg peak is over half a perfect crystal's. Glassy ones have 0.15 to 0.4 of it, and some lie between.", "The hybrid's gaps of these glasses can miss those of real films by about 2 eV either way. Silica's is 9.9 eV against a measured 8.9 (Afanas'ev and Stesmans, 2000)."], "against_photoemission": "This very pair wasn't compared. In the check's TiO₂ on Si, the barrier for holes is 1.13 eV above one group's measured value. Nitrogen moves the valence edge, and this design may miss by another amount.", "this_stack": {"electron_barrier_ev": 0.431, "hole_barrier_ev": 2.689, "r2scan_gap_at_one_k_point_ev": 0.62}, "mean_of_all_stacks": {"electron_barrier_ev": 0.541, "hole_barrier_ev": 2.58, "percent_with_a_gap": 100.0}, "partly_crystallised": false, "strongest_bragg_peak_of_the_cations": 0.223, "mean_atom_of_the_channel_faces": {"bonds_to_insulator_anions": 2.0, "bonds_to_insulator_cations": 0.0, "bonds_along_the_face": 0.0, "share_with_under_four_bonds": 0.0}, "largest_force_left_ev_angstrom": 0.124, "quench_ps": 14.1, "structure_from_learned_potential": {"lattice_angstrom": [[10.88, 0.0, 0.0], [0.0, 10.88, 0.0], [0.0, 0.0, 30.454]], "sites_fractional": [["Si", 0.0014, 0.9687, 0.4466], ["Si", 0.2712, 0.2693, 0.4459], ["Si", 0.0309, 0.5239, 0.4508], ["Si", 0.2343, 0.7152, 0.4491], ["Si", 0.5159, 0.0431, 0.4526], ["Si", 0.751, 0.2286, 0.4487], ["Si", 0.4947, 0.4619, 0.4509], ["Si", 0.7858, 0.7729, 0.4558], ["Si", 0.1303, 0.3825, 0.4022], ["Si", 0.3738, 0.1238, 0.4016], ["Si", 0.1306, 0.8559, 0.4007], ["Si", 0.3859, 0.6156, 0.4067], ["Si", 0.6382, 0.3709, 0.4028], ["Si", 0.8895, 0.1182, 0.4045], ["Si", 0.6268, 0.8781, 0.4129], ["Si", 0.8843, 0.6309, 0.4056], ["Si", 0.0046, 0.2518, 0.3588], ["Si", 0.2487, 0.9959, 0.3582], ["Si", 0.9977, 0.7483, 0.3558], ["Si", 0.2557, 0.5046, 0.3577], ["Si", 0.503, 0.251, 0.3577], ["Si", 0.7502, 0.9984, 0.361], ["Si", 0.505, 0.7519, 0.3624], ["Si", 0.7554, 0.5052, 0.3594], ["Si", 0.125, 0.125, 0.3126], ["Si", 0.375, 0.375, 0.3126], ["Si", 0.125, 0.625, 0.3126], ["Si", 0.375, 0.875, 0.3126], ["Si", 0.625, 0.125, 0.3126], ["Si", 0.875, 0.375, 0.3126], ["Si", 0.625, 0.625, 0.3126], ["Si", 0.875, 0.875, 0.3126], ["Si", 0.0, 0.0, 0.2679], ["Si", 0.25, 0.25, 0.2679], ["Si", 0.0, 0.5, 0.2679], ["Si", 0.25, 0.75, 0.2679], ["Si", 0.5, 0.0, 0.2679], ["Si", 0.75, 0.25, 0.2679], ["Si", 0.5, 0.5, 0.2679], ["Si", 0.75, 0.75, 0.2679], ["Si", 0.125, 0.375, 0.2233], ["Si", 0.375, 0.125, 0.2233], ["Si", 0.125, 0.875, 0.2233], ["Si", 0.375, 0.625, 0.2233], ["Si", 0.625, 0.375, 0.2233], ["Si", 0.875, 0.125, 0.2233], ["Si", 0.625, 0.875, 0.2233], ["Si", 0.875, 0.625, 0.2233], ["Si", 0.0, 0.25, 0.1786], ["Si", 0.25, 0.0, 0.1786], ["Si", 0.0, 0.75, 0.1786], ["Si", 0.25, 0.5, 0.1786], ["Si", 0.5, 0.25, 0.1786], ["Si", 0.75, 0.0, 0.1786], ["Si", 0.5, 0.75, 0.1786], ["Si", 0.75, 0.5, 0.1786], ["Si", 0.125, 0.125, 0.134], ["Si", 0.375, 0.375, 0.134], ["Si", 0.125, 0.625, 0.134], ["Si", 0.375, 0.875, 0.134], ["Si", 0.625, 0.125, 0.134], ["Si", 0.875, 0.375, 0.134], ["Si", 0.625, 0.625, 0.134], ["Si", 0.875, 0.875, 0.134], ["Si", 0.995, 0.0057, 0.0875], ["Si", 0.2457, 0.255, 0.0898], ["Si", 0.9947, 0.5043, 0.0895], ["Si", 0.2472, 0.7533, 0.089], ["Si", 0.5033, 0.9971, 0.0914], ["Si", 0.7478, 0.254, 0.0884], ["Si", 0.4943, 0.5059, 0.0874], ["Si", 0.7451, 0.7548, 0.0871], ["Si", 0.1182, 0.3788, 0.0446], ["Si", 0.3796, 0.1275, 0.0517], ["Si", 0.1226, 0.8803, 0.0446], ["Si", 0.3704, 0.6351, 0.0408], ["Si", 0.6184, 0.3783, 0.044], ["Si", 0.8764, 0.1378, 0.0406], ["Si", 0.6157, 0.8784, 0.0407], ["Si", 0.8711, 0.6295, 0.0436], ["Si", 0.9757, 0.292, 0.9931], ["Si", 0.2639, 0.0057, 0.0062], ["Si", 0.0184, 0.7349, 0.0003], ["Si", 0.2197, 0.5228, 0.0004], ["Si", 0.5028, 0.2332, 0.002], ["Si", 0.7203, 0.0342, 0.0021], ["Si", 0.4576, 0.7917, 0.9927], ["Si", 0.7559, 0.4909, 0.9999], ["O", 0.9855, 0.5413, 0.6442], ["O", 0.9492, 0.4686, 0.4902], ["O", 0.9701, 0.9846, 0.8089], ["O", 0.8145, 0.7713, 0.8577], ["Ti", 0.779, 0.1886, 0.5574], ["Ti", 0.2006, 0.8855, 0.5339], ["O", 0.0853, 0.7406, 0.861], ["O", 0.4449, 0.1027, 0.7333], ["Ti", 0.0893, 0.1465, 0.5311], ["O", 0.9076, 0.6721, 0.723], ["N", 0.1545, 0.5987, 0.4725], ["Ti", 0.1903, 0.473, 0.7704], ["O", 0.7171, 0.2416, 0.707], ["Ti", 0.4759, 0.4939, 0.7246], ["O", 0.5685, 0.5088, 0.4939], ["O", 0.7287, 0.046, 0.7849], ["Ti", 0.6238, 0.6967, 0.6369], ["La", 0.2925, 0.1798, 0.6212], ["Ti", 0.0758, 0.6731, 0.6082], ["Ti", 0.6263, 0.0066, 0.6206], ["O", 0.278, 0.8148, 0.4869], ["N", 0.2146, 0.2663, 0.7515], ["O", 0.1043, 0.8421, 0.7225], ["N", 0.0393, 0.2857, 0.9402], ["N", 0.5734, 0.5854, 0.7639], ["O", 0.7034, 0.585, 0.6034], ["O", 0.3179, 0.5363, 0.7051], ["O", 0.5384, 0.1126, 0.8952], ["Ti", 0.5622, 0.1763, 0.6981], ["La", 0.8591, 0.8788, 0.5574], ["O", 0.5103, 0.2292, 0.6463], ["O", 0.9302, 0.1001, 0.5518], ["O", 0.1807, 0.2383, 0.4887], ["O", 0.769, 0.9954, 0.9533], ["O", 0.0815, 0.0, 0.4913], ["N", 0.3978, 0.3441, 0.472], ["O", 0.4621, 0.9858, 0.6253], ["Ti", 0.7253, 0.6401, 0.7423], ["O", 0.9697, 0.7969, 0.9564], ["O", 0.3234, 0.4723, 0.6057], ["N", 0.3795, 0.1718, 0.8185], ["O", 0.2087, 0.972, 0.649], ["O", 0.5062, 0.3279, 0.7293], ["O", 0.1192, 0.6276, 0.9836], ["Ti", 0.062, 0.9026, 0.6688], ["O", 0.864, 0.391, 0.9876], ["Ti", 0.6969, 0.1006, 0.9106], ["La", 0.7638, 0.4943, 0.5235], ["La", 0.4972, 0.5263, 0.9245], ["O", 0.9543, 0.0278, 0.6741], ["O", 0.2126, 0.1118, 0.9726], ["O", 0.6102, 0.5912, 0.8554], ["O", 0.8858, 0.8868, 0.4688], ["O", 0.2582, 0.2451, 0.8909], ["Ti", 0.3504, 0.5815, 0.6457], ["O", 0.4835, 0.7354, 0.9454], ["O", 0.6871, 0.5408, 0.9572], ["O", 0.3973, 0.7275, 0.7914], ["Ti", 0.9282, 0.5228, 0.7001], ["Ti", 0.4599, 0.5821, 0.8154], ["O", 0.2541, 0.4553, 0.953], ["O", 0.1929, 0.0546, 0.561], ["O", 0.355, 0.6187, 0.8675], ["O", 0.7674, 0.7225, 0.5062], ["Ti", 0.8439, 0.1624, 0.6787], ["O", 0.1101, 0.2832, 0.5713], ["O", 0.4521, 0.0709, 0.5014], ["Ti", 0.0158, 0.3823, 0.6106], ["Ti", 0.2613, 0.7883, 0.7501], ["La", 0.1408, 0.5578, 0.8843], ["Ti", 0.2245, 0.2658, 0.9463], ["O", 0.8915, 0.4836, 0.8814], ["O", 0.8032, 0.2603, 0.4979], ["O", 0.8202, 0.5857, 0.7982], ["O", 0.5573, 0.8931, 0.8295], ["O", 0.6954, 0.0386, 0.5599], ["O", 0.6456, 0.0219, 0.6835], ["O", 0.7574, 0.1564, 0.6245], ["Ti", 0.3344, 0.8533, 0.6336], ["O", 0.9404, 0.2233, 0.8418], ["O", 0.314, 0.8552, 0.5744], ["O", 0.6878, 0.8501, 0.6136], ["O", 0.4583, 0.7213, 0.6271], ["O", 0.7379, 0.8041, 0.7737], ["O", 0.9172, 0.3097, 0.6662], ["Ti", 0.7782, 0.6021, 0.8533], ["O", 0.2468, 0.9103, 0.7899], ["O", 0.9723, 0.8014, 0.6299], ["O", 0.4166, 0.281, 0.9617], ["O", 0.1721, 0.6473, 0.7721], ["La", 0.9805, 0.9076, 0.8951], ["O", 0.7604, 0.4991, 0.7042], ["Ti", 0.8761, 0.1154, 0.7944], ["O", 0.6146, 0.138, 0.9848], ["La", 0.3401, 0.8482, 0.857], ["O", 0.1795, 0.9826, 0.8769], ["O", 0.1417, 0.4374, 0.8243], ["O", 0.6565, 0.7361, 0.6946], ["La", 0.6814, 0.3864, 0.6373], ["O", 0.6259, 0.2855, 0.5537], ["O", 0.6265, 0.1472, 0.4612], ["La", 0.5486, 0.8938, 0.7399], ["Ti", 0.3803, 0.246, 0.7644], ["O", 0.0768, 0.7872, 0.5551], ["O", 0.4849, 0.3809, 0.8676], ["O", 0.8611, 0.3517, 0.5835], ["La", 0.1624, 0.1246, 0.8231], ["O", 0.7726, 0.2508, 0.9117], ["O", 0.357, 0.9038, 0.9837], ["O", 0.9473, 0.178, 0.7437], ["O", 0.0771, 0.5194, 0.5758], ["La", 0.2357, 0.4418, 0.5328], ["Ti", 0.4871, 0.2357, 0.5184], ["Ti", 0.7153, 0.9002, 0.8252], ["O", 0.5262, 0.5298, 0.6663], ["La", 0.9835, 0.763, 0.7862], ["O", 0.3737, 0.4572, 0.784], ["Ti", 0.0762, 0.2855, 0.7142], ["Ti", 0.4302, 0.2305, 0.8718], ["N", 0.044, 0.4393, 0.7356], ["Ti", 0.9135, 0.3167, 0.892], ["O", 0.3742, 0.2616, 0.5573], ["O", 0.3664, 0.8276, 0.7045], ["O", 0.1396, 0.3019, 0.656], ["O", 0.7796, 0.0186, 0.8681], ["N", 0.2161, 0.7072, 0.6382]]}, "structure_after_r2scan": {"lattice_angstrom": [[10.88, 0.0, 0.0], [0.0, 10.88, 0.0], [0.0, 0.0, 30.454]], "sites_fractional": [["Si", 0.9969, 0.9642, 0.4444], ["Si", 0.2683, 0.2672, 0.4449], ["Si", 0.0259, 0.5203, 0.4485], ["Si", 0.2299, 0.7095, 0.4471], ["Si", 0.5135, 0.0404, 0.4501], ["Si", 0.7483, 0.2258, 0.4472], ["Si", 0.4938, 0.4571, 0.4499], ["Si", 0.7823, 0.7687, 0.4535], ["Si", 0.1285, 0.3808, 0.4015], ["Si", 0.3703, 0.1217, 0.4007], ["Si", 0.1283, 0.8525, 0.3995], ["Si", 0.3859, 0.613, 0.4067], ["Si", 0.6363, 0.3679, 0.4018], ["Si", 0.8892, 0.1179, 0.4038], ["Si", 0.6237, 0.874, 0.4121], ["Si", 0.8817, 0.6289, 0.4043], ["Si", 0.0042, 0.2508, 0.358], ["Si", 0.2465, 0.9939, 0.3574], ["Si", 0.9954, 0.7467, 0.3548], ["Si", 0.2546, 0.5035, 0.3574], ["Si", 0.5007, 0.249, 0.357], ["Si", 0.7491, 0.9969, 0.3607], ["Si", 0.5028, 0.7492, 0.3615], ["Si", 0.7533, 0.503, 0.3586], ["Si", 0.125, 0.125, 0.3126], ["Si", 0.375, 0.375, 0.3126], ["Si", 0.125, 0.625, 0.3126], ["Si", 0.375, 0.875, 0.3126], ["Si", 0.625, 0.125, 0.3126], ["Si", 0.875, 0.375, 0.3126], ["Si", 0.625, 0.625, 0.3126], ["Si", 0.875, 0.875, 0.3126], ["Si", 0.0, 0.0, 0.2679], ["Si", 0.25, 0.25, 0.2679], ["Si", 0.0, 0.5, 0.2679], ["Si", 0.25, 0.75, 0.2679], ["Si", 0.5, 0.0, 0.2679], ["Si", 0.75, 0.25, 0.2679], ["Si", 0.5, 0.5, 0.2679], ["Si", 0.75, 0.75, 0.2679], ["Si", 0.125, 0.375, 0.2233], ["Si", 0.375, 0.125, 0.2233], ["Si", 0.125, 0.875, 0.2233], ["Si", 0.375, 0.625, 0.2233], ["Si", 0.625, 0.375, 0.2233], ["Si", 0.875, 0.125, 0.2233], ["Si", 0.625, 0.875, 0.2233], ["Si", 0.875, 0.625, 0.2233], ["Si", 0.0, 0.25, 0.1786], ["Si", 0.25, 0.0, 0.1786], ["Si", 0.0, 0.75, 0.1786], ["Si", 0.25, 0.5, 0.1786], ["Si", 0.5, 0.25, 0.1786], ["Si", 0.75, 0.0, 0.1786], ["Si", 0.5, 0.75, 0.1786], ["Si", 0.75, 0.5, 0.1786], ["Si", 0.125, 0.125, 0.134], ["Si", 0.375, 0.375, 0.134], ["Si", 0.125, 0.625, 0.134], ["Si", 0.375, 0.875, 0.134], ["Si", 0.625, 0.125, 0.134], ["Si", 0.875, 0.375, 0.134], ["Si", 0.625, 0.625, 0.134], ["Si", 0.875, 0.875, 0.134], ["Si", 0.9961, 0.0044, 0.0873], ["Si", 0.2478, 0.2527, 0.0895], ["Si", 0.9944, 0.5032, 0.0892], ["Si", 0.247, 0.753, 0.0887], ["Si", 0.5039, 0.9969, 0.0906], ["Si", 0.7475, 0.2536, 0.0881], ["Si", 0.496, 0.5039, 0.0871], ["Si", 0.7457, 0.7535, 0.0868], ["Si", 0.1177, 0.3744, 0.0442], ["Si", 0.3825, 0.1285, 0.0498], ["Si", 0.122, 0.8788, 0.0434], ["Si", 0.3698, 0.6318, 0.0406], ["Si", 0.6192, 0.3766, 0.0424], ["Si", 0.8749, 0.1349, 0.0403], ["Si", 0.615, 0.8751, 0.0395], ["Si", 0.8704, 0.6271, 0.0427], ["Si", 0.9725, 0.289, 0.9929], ["Si", 0.2664, 0.003, 0.0058], ["Si", 0.0191, 0.7299, 0.9998], ["Si", 0.219, 0.5185, 0.0005], ["Si", 0.5073, 0.2319, 0.9985], ["Si", 0.7222, 0.0296, 0.001], ["Si", 0.4555, 0.7864, 0.992], ["Si", 0.7565, 0.4894, 0.9979], ["O", 0.9819, 0.5307, 0.6453], ["O", 0.9431, 0.4634, 0.4876], ["O", 0.9674, 0.9738, 0.8083], ["O", 0.8107, 0.7627, 0.8564], ["Ti", 0.7736, 0.1832, 0.5566], ["Ti", 0.1874, 0.8772, 0.5314], ["O", 0.0788, 0.7301, 0.8595], ["O", 0.4435, 0.0908, 0.7364], ["Ti", 0.0845, 0.14, 0.5296], ["O", 0.9007, 0.6566, 0.7238], ["N", 0.1506, 0.5928, 0.4705], ["Ti", 0.1831, 0.463, 0.7711], ["O", 0.7117, 0.2225, 0.7071], ["Ti", 0.4665, 0.4817, 0.7244], ["O", 0.5734, 0.5014, 0.492], ["O", 0.728, 0.034, 0.7838], ["Ti", 0.6182, 0.6874, 0.6367], ["La", 0.2855, 0.1686, 0.6201], ["Ti", 0.0652, 0.663, 0.6081], ["Ti", 0.6153, 0.9968, 0.6188], ["O", 0.2683, 0.8122, 0.4847], ["N", 0.2133, 0.2508, 0.7503], ["O", 0.0981, 0.8315, 0.7221], ["N", 0.0346, 0.2783, 0.9394], ["N", 0.5659, 0.5707, 0.7642], ["O", 0.697, 0.5729, 0.604], ["O", 0.3086, 0.5213, 0.7037], ["O", 0.538, 0.1113, 0.8931], ["Ti", 0.5563, 0.158, 0.6985], ["La", 0.8499, 0.8728, 0.5558], ["O", 0.5046, 0.208, 0.6457], ["O", 0.9228, 0.0924, 0.5487], ["O", 0.1752, 0.2327, 0.4871], ["O", 0.7739, 0.9911, 0.9523], ["O", 0.076, 0.994, 0.4896], ["N", 0.3938, 0.3423, 0.4713], ["O", 0.4514, 0.9735, 0.6196], ["Ti", 0.7188, 0.6257, 0.7433], ["O", 0.9683, 0.7858, 0.9549], ["O", 0.3155, 0.4654, 0.6038], ["N", 0.3762, 0.1714, 0.8203], ["O", 0.2032, 0.9594, 0.6469], ["O", 0.5001, 0.3166, 0.7265], ["O", 0.12, 0.6229, 0.9825], ["Ti", 0.0581, 0.8924, 0.6685], ["O", 0.8648, 0.3906, 0.9842], ["Ti", 0.6936, 0.0956, 0.9104], ["La", 0.7635, 0.4897, 0.5243], ["La", 0.4931, 0.5182, 0.9262], ["O", 0.9538, 0.0218, 0.6726], ["O", 0.2154, 0.1082, 0.9713], ["O", 0.6058, 0.584, 0.8555], ["O", 0.8806, 0.8838, 0.4661], ["O", 0.2522, 0.2417, 0.8909], ["Ti", 0.3438, 0.5702, 0.6454], ["O", 0.476, 0.7286, 0.9441], ["O", 0.6885, 0.5375, 0.9545], ["O", 0.3896, 0.7111, 0.7915], ["Ti", 0.9218, 0.5079, 0.7009], ["Ti", 0.4556, 0.5634, 0.8172], ["O", 0.2532, 0.4492, 0.9531], ["O", 0.187, 0.0449, 0.5592], ["O", 0.3495, 0.6079, 0.8674], ["O", 0.766, 0.7183, 0.5043], ["Ti", 0.8402, 0.1525, 0.6774], ["O", 0.1007, 0.2742, 0.5701], ["O", 0.4489, 0.0704, 0.4985], ["Ti", 0.0083, 0.3712, 0.6113], ["Ti", 0.2565, 0.7768, 0.751], ["La", 0.1332, 0.5504, 0.8855], ["Ti", 0.2151, 0.2627, 0.9463], ["O", 0.8926, 0.4755, 0.8797], ["O", 0.7959, 0.2562, 0.4972], ["O", 0.8106, 0.5739, 0.799], ["O", 0.5511, 0.8845, 0.8277], ["O", 0.6888, 0.0321, 0.5594], ["O", 0.6286, 0.0032, 0.6814], ["O", 0.7532, 0.1445, 0.6244], ["Ti", 0.3261, 0.8402, 0.6288], ["O", 0.9423, 0.2115, 0.8424], ["O", 0.3044, 0.8392, 0.571], ["O", 0.6784, 0.8392, 0.6118], ["O", 0.4511, 0.7107, 0.6265], ["O", 0.7323, 0.7926, 0.7733], ["O", 0.9085, 0.3023, 0.666], ["Ti", 0.7738, 0.5941, 0.8546], ["O", 0.2461, 0.9012, 0.7898], ["O", 0.9661, 0.7932, 0.6297], ["O", 0.4299, 0.2825, 0.9561], ["O", 0.1632, 0.6345, 0.7709], ["La", 0.9731, 0.8996, 0.8952], ["O", 0.7534, 0.484, 0.7054], ["Ti", 0.8738, 0.1047, 0.7948], ["O", 0.6173, 0.1329, 0.9815], ["La", 0.3345, 0.8331, 0.8573], ["O", 0.1751, 0.9707, 0.877], ["O", 0.1358, 0.4282, 0.8248], ["O", 0.6507, 0.7214, 0.6944], ["La", 0.6708, 0.3734, 0.6386], ["O", 0.6191, 0.2778, 0.5534], ["O", 0.6255, 0.1416, 0.4577], ["La", 0.5391, 0.877, 0.7415], ["Ti", 0.3788, 0.2391, 0.7654], ["O", 0.0641, 0.779, 0.5527], ["O", 0.4759, 0.3836, 0.8638], ["O", 0.8541, 0.339, 0.5836], ["La", 0.161, 0.1151, 0.8249], ["O", 0.7681, 0.2463, 0.9088], ["O", 0.3574, 0.9008, 0.9824], ["O", 0.9443, 0.1672, 0.744], ["O", 0.0618, 0.5096, 0.5748], ["La", 0.2228, 0.4361, 0.5314], ["Ti", 0.4805, 0.2326, 0.518], ["Ti", 0.7098, 0.8919, 0.8246], ["O", 0.5177, 0.5175, 0.6659], ["La", 0.9767, 0.7535, 0.7865], ["O", 0.3676, 0.4415, 0.7824], ["Ti", 0.0732, 0.2698, 0.7145], ["Ti", 0.4256, 0.232, 0.8738], ["N", 0.0407, 0.4239, 0.7349], ["Ti", 0.9121, 0.3085, 0.8913], ["O", 0.3639, 0.2538, 0.5561], ["O", 0.3595, 0.8134, 0.7057], ["O", 0.1306, 0.2881, 0.6547], ["O", 0.7739, 0.0106, 0.8673], ["N", 0.2086, 0.6953, 0.6359]]}, "definitions": "The barrier for holes is the channel's valence edge less the insulator's, and that for electrons is the insulator's conduction edge less the channel's. By our own rule, the glass's valence edge passes over one filled level for every 20 anions, which in oxides usually puts it 0.2 to 0.7 eV under the highest, and with nitrogen can put it further. Its conduction edge passes over up to as many empty levels that are spread over fewer than ten atoms.", "run_times": ["r²SCAN and HSE06 on the channel's crystal in our DFT code (8 atoms): 26 s on 16 vCPUs (Intel Xeon).", "melt, quench and vibrations of the glass with PET-MAD, 6 runs (102 atoms): 1,131 to 2,560 s each on 4 vCPUs (AMD EPYC, Intel Xeon).", "r²SCAN relaxation of the glass in our DFT code, 6 runs (102 atoms): 212 to 563 s each on 16 vCPUs (AMD EPYC, Intel Xeon).", "levels of the glass in our DFT code, once with HSE06 and twice with dielectric-dependent PBE0, 6 runs (102 atoms): 344 to 578 s each on 16 vCPUs (AMD EPYC, Intel Xeon).", "melt and quench of the insulator on the channel with PET-MAD, 10 runs (214 atoms): 973 to 1,450 s each on 16 vCPUs (AMD EPYC, Intel Xeon).", "r²SCAN relaxation of the stack in our DFT code, 10 runs (214 atoms): 121 to 235 s each on 16 vCPUs (AMD EPYC, Intel Xeon)."]}